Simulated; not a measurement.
{"formula": "Na3IO4", "space_group": "Pmn2_1", "property": "band gap", "method": {"name": "HSE06, without phonons or spin–orbit coupling, but for the values that name the coupling", "program": "dft", "known_error": "In our tests on 150 semiconductors to which it gave 1 to 4 eV, HSE06 missed the measured gap by 0.3 eV on average, and was up to about 1 eV too narrow in ionic ones."}, "notes": ["The change that spin–orbit coupling makes to the gap is from HSE06 made self-consistent with it.", "Coordinates of k are in the reciprocal axes of the conventional cell."], "values": {"band_gap_eV": 3.23, "gap_type": "direct", "valence_top_at": "zone-boundary point k = (0, 0.5, 0.5)", "conduction_bottom_at": "zone-boundary point k = (0, 0.5, 0.5)", "least_direct_gap_eV": 3.23, "band_gap_with_spin_orbit_eV": 3.21, "least_direct_gap_with_spin_orbit_eV": 3.21}, "structure": {"cell": {"a": 9.038, "b": 4.885, "c": 4.894}, "sites": [["Na", "2a", 0, 0.24, 0], ["Na", "4b", 0.2499, 0.2508, 0.4964], ["I", "2a", 0, 0.7584, 0.4851], ["O", "2a", 0, 0.1376, 0.5106], ["O", "2a", 0, 0.7265, 0.107], ["O", "4b", 0.2176, 0.7538, 0.4896]], "relaxed_in": "r²SCAN", "starting_structure": "a calculated one from the Alexandria database"}, "ground_state": {"method": "r²SCAN", "program": "dft", "energy_above_hull_meV_per_atom": 54, "band_gap_eV": 2.39, "band_gap_with_spin_orbit_eV": 2.37, "magnetic_order": "none"}, "run_times": {"this_property": ["HSE06 single point with band energies, 2 runs (16 atoms): 30 s (75 k-points, bands at 8 k-points) and 53 s (18 k-points, bands at 3 k-points) on 16 vCPUs (Intel Xeon).", "HSE06+SOC single point with band energies (16 atoms, 18 k-points, bands at 3 k-points): 97 s on 16 vCPUs (Intel Xeon).", "Together these used 48 vCPU-minutes."]}}